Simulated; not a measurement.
{"formula": "RbTl2MoBr8", "space_group": "P2/m", "property": "refractive index and optical absorption", "method": {"name": "r²SCAN+U+rVV10 by independent particles, moved to HSE06's gap, without excitons, local fields, phonons or spin–orbit coupling", "program": "dft", "known_error": "Our tests don't cover a spectrum that fails its checks."}, "notes": ["The remaining notes are on the crystal's structure and ground state.", "r²SCAN+U+rVV10 can choose the wrong magnetic order, or give one to a crystal that really has none."], "caution": "Some of these results are doubtful; see the notes after them.", "structure": {"cell": {"a": 6.363, "b": 9.264, "c": 7.188, "beta": 111.86}, "sites": [["Rb", "1a", 0, 0, 0], ["Tl", "2k", 0, 0.2481, 0.5], ["Mo", "1b", 0, 0.5, 0], ["Br", "2m", 0.2966, 0, 0.6901], ["Br", "2n", 0.2437, 0.5, 0.7814], ["Br", "4o", 0.2584, 0.3032, 0.2341]], "relaxed_in": "r²SCAN+U+rVV10 (U = 2.7 eV on Mo)", "starting_structure": "a calculated one from the Alexandria database"}, "values": {"refractive_index_at_589_nm": null, "onset_of_direct_absorption_at_1_per_μm_eV": null}, "ground_state": {"method": "r²SCAN+U+rVV10", "program": "dft", "energy_above_hull_meV_per_atom": 72, "magnetic_order": "antiferromagnetic", "kind_of_order_is_decided_in_this_method": false}, "notes_on_the_results": {"notes": ["The unshifted direct gap is under 0.15 eV. The dipoles grow as one over that gap, and a shift doesn't shrink them, so the absorption near the edge can be far too high. So none of the figures in these notes is given as a value.", "Optical spectrum by independent particles, in the DFT code with r²SCAN+U+rVV10, without excitons, local fields, phonons or spin–orbit coupling. Every transition is moved up by 0.43 eV, which makes the least direct gap 0.57 eV, as in HSE06. The band gap in HSE06 is 0.49 eV, and without phonons nothing is absorbed between the two.", "The transition across r²SCAN+U+rVV10's least direct gap is weak: its Kane energy 2|p|²/m is 0.34 eV, as a mean over polarisations. The first one at that point whose mean Kane energy is 1 eV or more lies 2.98 eV higher.", "Averaged over polarisations, absorption reaches 1 per μm (10⁴ cm⁻¹) at 0.57 eV, which is 0.08 eV above the band gap of 0.49 eV, and 10 per μm at 0.78 eV. At 589 nm (2.10 eV) it is 12 per μm.", "Some polarisation reaches 1 per μm at 0.57 eV, and at 0.74 eV all of them do, a spread of 0.17 eV. The first polarisation lies along b and the last nearly perpendicular to the ab plane, 90° apart.", "Up to 8 eV, the mean ε₂, smoothed by 0.1 eV, has peaks of 7.7 at 0.8 eV, 3.5 at 2.3 eV, 2.2 at 3.3 eV and 4.8 at 7.3 eV.", "With the ions held, the mean permittivity is 8.07 in the static limit, for a long-wave index of 2.84 and a birefringence of 1.009. At 589 nm the mean refractive index is 2.36 (2.15 along c, 2.41 perpendicular to the bc plane and 2.62 along b), with a birefringence of 0.471. That photon's energy lies above the direct gap, so the index there is the real part of a complex one, and can change fast with the wavelength. The mean index doesn't rise from 656 nm to 486, where it is 2.77 and 2.03, so it has no Abbe number.", "Sunlight (AM1.5G) offers 66.8 mA/cm² above the band gap of 0.49 eV, of which a film 500 nm thick on a mirror, with no reflection at its front, absorbs 63.6 by direct transitions. With only the radiative loss of a perfect absorber with that gap, the film's efficiency would be 13.7%.", "The shift exceeds the gap that it corrects, so the strength of the absorption near the edge is uncertain. In a magnet one shift for all transitions is crude, and those within an ion's own shell, which colour many such crystals, are missing. With Tl, spin–orbit coupling could lower the edge by anything from almost nothing to about 1.2 eV, and no value from this spectrum is corrected for that. If p, d or f levels of Tl form a band edge, spin–orbit coupling mixes them, which can brighten a weak or forbidden transition, though not one that parity forbids, and can shrink the spread between polarisations.", "The remaining notes are on the crystal's structure and ground state.", "The gap in r²SCAN+U+rVV10 may be too narrow, but a U on Mo or W can also open a gap in a crystal that is really a metal."]}, "run_times": {"this_property": ["HSE06 single point with band energies, 3 runs (24 atoms, 10 k-points, spin-polarised): from 51 s to 88 s (both of those: bands at 8 k-points) on 32 vCPUs (Intel Xeon), summing to 3.2 min.", "PBEsol+U single point, 6 runs (24 atoms, 6 k-points, spin-polarised): 21 to 29 s each on 4 vCPUs (Intel Xeon), summing to 2.5 min.", "PBEsol+U search for the lowest filling of the orbitals (24 atoms, 6 k-points, spin-polarised, light settings): 79 s on 4 vCPUs (Intel Xeon).", "r²SCAN+U+rVV10 single point with independent-particle optics (24 atoms, 60 k-points, 30-point k-mesh for the optics, 250 bands, k·p interpolation between the k-points, spin-polarised): 4.9 min on 16 vCPUs (Intel Xeon).", "r²SCAN+U+rVV10 single point with independent-particle optics (24 atoms, 60 k-points, 1 k-point for the optics, 42 empty bands, spin-polarised): 2.4 min on 16 vCPUs (Intel Xeon).", "Together these used 3.9 vCPU-hours."]}}